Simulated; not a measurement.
{"formula": "K2PO3F", "space_group": "Pnma", "property": "surface energy and band edges", "of": {"face": "(1 0 0)", "termination": "K, with F at 0.08 Å beneath it as cut"}, "method": {"name": "r²SCAN on a slab, with HSE06 for the band edges that are marked so", "program": "dft", "known_error": "In our tests on ten faces, ionisation energies were on average 0.4 eV off in HSE06 and 0.8 in r²SCAN, and up to 1.1 and 1.7 too low (MgO), and seven faces' affinities 0.3 and 0.4 eV off on average, and up to 0.9 and 1.2; the surface energy is untested."}, "notes": ["The cut parts a slightly buckled plane of atoms, and a face that ends in the whole plane can have very different values.", "The cut breaks 13.4 K–O (2.73 to 2.93 Å), 3.3 K–F (2.66 Å) and 3.3 K–P (3.30 Å) bonds per nm², for the two new faces together.", "The slab is bare and stoichiometric. A learned potential (PET-OMat) chose its cut and starting positions, from which r²SCAN relaxed it, with its middle held. A reconstruction may have been missed.", "The remaining notes are on the crystal's structure and ground state.", "The gap in r²SCAN is typically 20 to 30% too narrow, by our tests."], "values": {"surface_energy_J_per_m2": 0.36, "ionisation_energy_eV": 4.8, "electron_affinity_eV": -0.54, "ionisation_energy_hse06_eV": 5.63, "electron_affinity_hse06_eV": -0.77, "tensile_surface_stress_averaged_over_directions_N_per_m": 0.0, "outer_atoms_move_out_from_slab_middle_A": {"K": -0.17}}, "structure": {"cell": {"a": 7.554, "b": 5.935, "c": 10.075}, "sites": [["K", "4c", 0.0121, 0.25, 0.2196], ["K", "4c", 0.1724, 0.25, 0.5734], ["P", "4c", 0.2366, 0.25, 0.9118], ["O", "4c", 0.3205, 0.25, 0.048], ["O", "8d", 0.2381, 0.5356, 0.334], ["F", "4c", 0.0232, 0.25, 0.9443]], "relaxed_in": "r²SCAN", "starting_structure": "a calculated one from the Materials Project", "slab": {"atoms": 84, "thickness_A": 22.7, "surface_cell": {"a": 5.94, "b": 10.07, "gamma": 90.0}}}, "ground_state": {"method": "r²SCAN", "program": "dft", "energy_above_hull_meV_per_atom": 0, "magnetic_order": "none"}, "notes_on_the_results": {"notes": ["The slab's lowest empty level lies 0.8 eV below the crystal's conduction band. It isn't counted as a state of the face, since it is bound by under 0.7 eV, if at all, and so probably spreads into the vacuum."]}, "run_times": {"this_property": ["The learned potential PET-OMat, first guess at the structure, which DFT may not use (28 atoms): 10 s on 4 vCPUs (AMD EPYC).", "The learned potential PET-OMat, screening and relaxations of candidate slabs, 4 runs (at most 128 atoms): from 2.9 min (1 face) to 16 min (13 faces) on 16 vCPUs, summing to 30 min.", "r²SCAN relaxation in a fixed cell, 10 runs (cell with vacuum): from 24 s (56 atoms, 6 k-points, 7 steps) to 70 s (84 atoms, 9 k-points, 6 steps) on 16 vCPUs, summing to 7.3 min.", "r²SCAN single point, 12 runs (cell with vacuum): from 19 s (56 atoms, 6 k-points) to 52 s (84 atoms, 8 k-points) on 16 vCPUs, summing to 6.5 min.", "r²SCAN single point, 6 runs: from 27 s (28 atoms, 36 k-points) to 57 s (56 atoms, 6 k-points, cell with vacuum) on 4 vCPUs (Intel Xeon), summing to 3.8 min.", "r²SCAN single point with band energies, 5 runs (84 atoms, cell with vacuum): from 59 s (8 k-points, bands at 18 k-points) to 2.4 min (12 k-points, bands at 22 k-points) on 16 vCPUs (Intel Xeon), summing to 8.2 min.", "r²SCAN single point with band energies (28 atoms, 18 k-points, bands at 1 k-point): 16 s on 4 vCPUs (Intel Xeon).", "HSE06 single point, 6 runs: from 20 s (28 atoms, 18 k-points) to 2.5 min (56 atoms, 6 k-points, cell with vacuum) on 16 vCPUs (Intel Xeon), summing to 7.8 min.", "Together these used 16 vCPU-hours.", "These runs were for 5 cuts of its faces together."]}}